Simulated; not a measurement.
{"formula": "RbIBr4", "space_group": "C2/c", "property": "relaxed structure and formation energy", "method": {"name": "r²SCAN+rVV10", "program": "dft"}, "notes": ["A learned potential took the relaxation's first steps, and DFT finished it. No distortion of lower symmetry was looked for, except any that an order of spins or orbitals brings, so the crystal may be unstable against one.", "The values with spin–orbit coupling rest on a further run, with no atom moved. All the others leave it out.", "The hull is built from a list of measured and predicted phases of these elements, in the same method. Most of those were relaxed by a learned potential and then loosely by DFT, which in a few left the potential's cell as it was.", "A label such as Br1 counts that element's sites, in the structure's order.", "The formation energy is relative to bcc Rb, solid I₂ and solid Br₂.", "Our list of phases has no other structure of this formula, so none was compared.", "The gap of a halide in r²SCAN+rVV10 is typically 25 to 35% too narrow, by our tests."], "values": {"formation_energy_eV_per_atom": -0.744, "energy_above_hull_meV_per_atom": 0, "cohesive_energy_eV_per_atom": 2.11, "band_gap_eV": 2.12, "gap_is_direct": true, "least_direct_gap_eV": 2.12, "density_g_per_cm3": 4.16, "volume_Å3_per_atom": 35.41, "magnetic_order": "none", "formation_energy_with_spin_orbit_eV_per_atom": -0.742, "band_gap_with_spin_orbit_eV": 2.04, "least_direct_gap_with_spin_orbit_eV": 2.04, "dimensions_of_bonding": 3, "is_polar": false, "nearest_neighbours_Å": {"I–Br": 2.68, "Rb–Br": 3.51}, "neighbours": {"Rb": "10 Br at 3.51 to 3.87 Å", "I": "4 Br (2 at 2.68 and 2 at 2.70 Å) [IBr₄ square]", "Br1": "1 I at 2.68 Å and 3 Rb (1 at 3.51, 1 at 3.57 and 1 at 3.76 Å)", "Br2": "1 I at 2.70 Å and 2 Rb at 3.67 and 3.87 Å"}, "lowest_mixture_of_other_formulas": [{"formula": "IBr3", "space_group": "P-1", "share_of_atoms": 0.333, "formation_energy_eV_per_atom": -0.043, "structure_is_by_analogy": true}, {"formula": "RbBr3", "space_group": "Pnma", "share_of_atoms": 0.333, "formation_energy_eV_per_atom": -1.063, "structure_is_by_analogy": true}, {"formula": "RbIBr2", "space_group": "Pnma", "share_of_atoms": 0.333, "formation_energy_eV_per_atom": -1.09, "structure_is_from": "our own calculations"}], "energy_above_that_mixture_meV_per_atom": -11}, "structure": {"cell": {"a": 12.978, "b": 5.97, "c": 11.077, "beta": 97.97}, "sites": [["Rb", "4e", 0, 0.2483, 0.25], ["I", "4c", 0.25, 0.25, 0], ["Br", "8f", 0.0448, 0.2458, 0.9217], ["Br", "8f", 0.2276, 0.0943, 0.6529]], "relaxed_in": "r²SCAN+rVV10", "before_relaxation": {"source": "a calculated one from the Alexandria database", "space_group": "C2/c", "cell": {"a": 13.771, "b": 6.169, "c": 11.857, "beta": 103.35}, "sites": [["Rb", "4e", 0, 0.2495, 0.25], ["I", "4c", 0.25, 0.25, 0], ["Br", "8f", 0.0488, 0.2457, 0.9249], ["Br", "8f", 0.2374, 0.0701, 0.6536]]}}, "notes_on_the_results": {"notes": ["No moments survive from a start with parallel spins.", "The band gap is direct, at a point near k = (0.5, 0.39, 0.17). The conduction bands are as low at a point near k = (0.43, 0.31, 0.05), to within 0.01 eV. Here k is in the reciprocal axes of the conventional cell."], "on_the_method": {"known_error": "On compounds with a large volume per atom in our tests, it missed measured formation enthalpies by 0.06 eV per atom and volumes by 1.7% on average. Its competing phases and elements may have used any of our builds. Put on one zero, their energies agreed within 0.13 meV per atom in nine of ten, but about one magnetic run in fifty ended in another state."}}, "run_times": {"relaxation_and_ground_state": ["The learned potential PET-MAD, first guess at the structure, which DFT may not use (12 atoms): 11 s on 4 vCPUs (Intel Xeon).", "r²SCAN+rVV10 single point, 2 runs (12 atoms): 9 s (16 k-points) and 17 s (24 k-points, spin-polarised) on 4 vCPUs (Intel Xeon).", "r²SCAN+rVV10 relaxation, 2 runs (12 atoms): 5 s (98 k-points, 2 steps) and 12 s (24 k-points, 7 steps) on 16 vCPUs.", "r²SCAN+rVV10 single point with band energies, 2 runs (12 atoms, 24 k-points): 5 s (bands at 33 k-points) and 6 s (bands at 66 k-points) on 16 vCPUs (AMD EPYC).", "r²SCAN+rVV10 single point with band energies, 2 runs (12 atoms, 24 k-points, bands at 17 k-points): 13 to 23 s each on 4 vCPUs (Intel Xeon).", "r²SCAN+rVV10+SOC single point with band energies (12 atoms, 16 k-points, bands at 11 k-points): 8 s on 16 vCPUs (AMD EPYC).", "Together these used 14 vCPU-minutes."]}}